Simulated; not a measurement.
{"formula": "Ba2SrWO6", "space_group": "R-3", "property": "point defect", "of": {"defect": "La on Sr's site"}, "method": {"name": "HSE06 supercell at one k-point, with the atoms held where r²SCAN left them after a search in PBEsol, and corrected for its size", "program": "VASP 6.6.1, with our DFT code for the band gap and the permittivities, and pydefect 0.10.1 for the correction"}, "notes": ["Charges from +1 to −1 were calculated, in a supercell of 60 atoms whose images lie 10.4 Å apart. There, at one mean-value k-point, away from Γ, VASP relaxed nine defect structures with PBEsol, and then, with r²SCAN, the best at each charge that the defect held. A relaxation stops, often at its first step in the second functional, once it is predicted to gain under 4 meV more in the first or 8 meV in the second, and that gain is counted. One that runs out of steps may have up to 50 meV left. The size correction (after Kumagai and Oba) uses a static permittivity of 21 to 43 by axis.", "Only the nearest neighbours are listed, so longer bonds may be left out.", "In such a compound of W, HSE06's gap may be too wide as well as too narrow, and the levels' depths err with it.", "The remaining notes are on the crystal's structure and ground state.", "In a wide-gap oxide of Ti, V, Nb, Ta, Mo or W, the gap in r²SCAN is typically 0 to 15% below the measured edge of absorption, by our tests."], "caution": "Some of these results are doubtful; see the notes after them.", "structure": {"cell": {"a": 6.125, "c": 14.634}, "sites": [["Ba", "6c", 0, 0, 0.2525], ["Sr", "3a", 0, 0, 0], ["W", "3b", 0, 0, 0.5], ["O", "18f", 0.0444, 0.4612, 0.2426]], "relaxed_in": "r²SCAN", "starting_structure": "a calculated one from the Materials Project"}, "values": {"host_band_gap_eV": 4.44, "stable_charges": null, "transition_levels": [{"charges": "+1/0", "above_valence_band_eV": null, "below_conduction_band_eV": null}]}, "ground_state": {"method": "r²SCAN", "program": "our DFT code", "energy_above_hull_meV_per_atom": 0, "magnetic_order": "none"}, "notes_on_the_results": {"notes": ["VASP then ran HSE06 on two of the defect's structures and on the perfect cell, with the atoms held. Those are the states that were stable in r²SCAN or might become so, with any other spin that lay lowest in PBEsol but that neither of the two could hold, and the hybrid hasn't tested any other charge. The valence-band top is the perfect cell's highest level, moved by r²SCAN's step from its k-point to the true top, and the gap of 4.4 eV is HSE06's by our DFT code. These values leave out spin–orbit coupling, which narrows the ground state's gap by 0.02 eV.", "The study in r²SCAN has these doubts. An electron traps itself beside it by 0.41 eV, and in the perfect crystal by 0.29 eV, so the defect hardly binds it, and the energy and levels at a charge of 0 aren't counted. The hybrid ran only on its structures, so a level beside a charge of 0 isn't settled here either.", "As the Fermi level rises through the gap, the defect's charge seems to go from +1 to 0. (+1/0) isn't settled: at a charge of 0, the study in r²SCAN, with self-interaction taken out, traps its electron, and the hybrid binds it less than that study does, and by under 0.6 eV if at all, on a structure from that study. It isn't known whether the defect can turn negative.", "Counting from the valence-band top, the study from r²SCAN's energies, in the same gap, has (+1/0) at 4.02 eV. That study's energy at a charge of 0 isn't plain r²SCAN's, whose self-interaction tends to spread a carrier. The trapped electron's energy is taken from its orbital, as calculated in the same structure without that carrier. Not all of that study's levels are settled.", "At a charge of +1, it has 6 O at 2.37 Å, where Sr had 6 O at 2.43 Å.", "With self-interaction taken out, the study in r²SCAN traps an electron 0.42 eV from the conduction-band bottom, at a charge of 0. Methods can differ by half an eV or more on such a carrier, even on one structure.", "Where La has a partly filled d or f shell, its levels are less sure, since its structures and spins come from semilocal functionals, and a hybrid too can misplace such a shell. At a charge of −1 the extra electrons spread widely from each of the search's usual starting structures that settled in PBEsol, whose conduction band lies too low. So three distorted starting structures were relaxed again at a k-point where that band lies 0.07 eV higher. None gave a settled structure with those electrons localised in the gap. A DX centre isn't ruled out.", "These further numbers aren't settled. A state at a charge of 0 isn't counted, since a carrier is bound less than in r²SCAN with its self-interaction taken out. If it is counted, then by HSE06's own states, at +1 and 0, (+1/0) lies 0.14 eV below the conduction-band bottom.", "No starting structure put a second electron into the first one's distortion, so a state with two may lie lower than any here, which would deepen its level or add one.", "Another form of this crystal is 1 meV per atom lower, so this one may be unstable to a distortion that this supercell can't hold."], "on_the_method": {"known_error": "Twenty donors' levels were 0.13 eV from measured ones on average, but the eight deeper than 0.1 eV were 0.3 off and the worst 1.2."}}, "run_times": {"this_property": ["Our DFT code, r²SCAN single point (10 atoms, 4×4×4 k-mesh): 7 s on 4 vCPUs (AMD EPYC).", "Our DFT code, HSE06 single point with band energies (10 atoms, 3×3×3 k-mesh, bands at 2 k-points): 21 s on 16 vCPUs (AMD EPYC).", "Our DFT code, r²SCAN single point with band energies (10 atoms, 5×5×5 k-mesh, bands at 4 k-points): 6 s on 4 vCPUs (AMD EPYC).", "Our DFT code, r²SCAN DFPT Γ-point phonons, permittivity and Born charges with their ground state (10 atoms, 4×4×4 k-mesh, further k-points of its own for the field's response): 17 s on 16 vCPUs (AMD EPYC).", "pydefect, finite-size charge corrections, 14 runs: 2 to 3 s each on 4 vCPUs (AMD EPYC), summing to 37 s.", "Its runs, timed or not, include those on the perfect crystal, and the semilocal search for the defect's structures."]}}